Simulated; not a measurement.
{"material": "amorphous Ga₁O₁.₂₉N₀.₁₄ on 4H-SiC", "family": "amorphous insulators on GaN and silicon carbide", "design": {"channel": "4H-SiC", "host": "Ga", "guest": null, "share": 0.3, "nitrogen": 0.1}, "what": "one periodic stack of amorphous Ga₁O₁.₂₉N₀.₁₄ and 4H-SiC(0001), with two interfaces", "formula": "Ga48C120H24N8O72Si120", "method": "Quenched from the melt with the learned potential PET-MAD, and partly relaxed in r²SCAN with the channel's inner planes held. The barriers use this stack's line-up, HSE06 edges for the channel, and dielectric-dependent PBE0 edges for the vibrating glass. The channel is two mirrored halves, whose backs are capped with hydrogen and face each other across a gap.", "check_against_measurements": {"summary": "Barriers for holes were compared with 18 photoemission values from three groups, mostly of simple oxides on GaN. A change of insulator within one group's values was 0.63 eV off, against 1.03 eV for predicting no change, but among the metal oxides alone it was hardly better than predicting no change. Barriers for electrons failed the same check (1.6 eV off, no better than no change), and oxynitrides, the interface's own dipole and the other properties are unchecked.", "properties": {"barrier for holes": {"bar": "missed, with an error in a change of 0.63 eV, where 0.5 was allowed and predicting no change gives 1.03", "least_change_taken_as_resolved": "0.65 eV"}}, "failed": {"barrier for electrons": "an error in a change of 1.63 eV, against a bar of 0.50 and 1.60 for predicting no change"}}, "known_limit": "Against 12 measured cases on GaN and SiC, ten of this method's conduction edges were within about 0.8 eV, as often high as low. MgO's was about 3 eV too low, and that of an oxide of Al and Ti 1.5 eV too high. So a change in the barrier for electrons between insulators was no better than predicting none.", "caveats": ["By our own rule, a cell is partly crystallised if its cations' strongest Bragg peak is over half a perfect crystal's. Glassy ones have 0.15 to 0.4 of it, and some lie between.", "The hybrid's gaps of these glasses can miss those of real films by about 2 eV either way. Silica's is 9.9 eV against a measured 8.9 (Afanas'ev and Stesmans, 2000), and MgO's barriers on GaN are 2.3 eV for holes and 0.1 for electrons, against a measured 1.2 and 2.8 (Supardan and colleagues, 2019)."], "quench_ps": 14.1, "partly_crystallised": false, "strongest_bragg_peak_of_the_cations": 0.227, "barriers_ev": {"electrons": -0.859, "holes": 2.006}, "r2scan_gap_at_one_k_point_ev": 1.995, "largest_force_left_ev_angstrom": 0.096, "structure_from_learned_potential": {"lattice_angstrom": [[9.228, 5.328, 0.0], [-9.228, 5.328, 0.0], [0.0, 0.0, 45.093]], "sites_fractional": [["Si", 0.0023, 0.507, 0.6082], ["Si", 0.1669, 0.8396, 0.608], ["Si", 0.9998, 0.0025, 0.6065], ["Si", 0.1639, 0.3349, 0.6086], ["Si", 0.332, 0.6714, 0.6073], ["Si", 0.3348, 0.177, 0.6093], ["Si", 0.5002, 0.5054, 0.6074], ["Si", 0.6677, 0.8385, 0.606], ["Si", 0.5036, 0.0098, 0.6097], ["Si", 0.6703, 0.3405, 0.6073], ["Si", 0.8359, 0.6711, 0.6073], ["Si", 0.8317, 0.1696, 0.6074], ["C", 0.1679, 0.6727, 0.5938], ["C", 0.3348, 0.0074, 0.5954], ["C", 0.1668, 0.1699, 0.5939], ["C", 0.3322, 0.5034, 0.5942], ["C", 0.4997, 0.8388, 0.5942], ["C", 0.5018, 0.3392, 0.5942], ["C", 0.6677, 0.6705, 0.5936], ["C", 0.8342, 0.0042, 0.5931], ["C", 0.6677, 0.1725, 0.5935], ["C", 0.8358, 0.5051, 0.5934], ["C", 0.0009, 0.8372, 0.5932], ["C", 0.9993, 0.3377, 0.5944], ["Si", 0.1668, 0.6676, 0.552], ["Si", 0.3337, 0.0016, 0.5528], ["Si", 0.1669, 0.1671, 0.5521], ["Si", 0.3329, 0.5004, 0.5522], ["Si", 0.4996, 0.8344, 0.5521], ["Si", 0.5, 0.334, 0.5521], ["Si", 0.6667, 0.6669, 0.5518], ["Si", 0.8335, 0.0008, 0.5515], ["Si", 0.6666, 0.1675, 0.552], ["Si", 0.8338, 0.5006, 0.5519], ["Si", 0.0003, 0.8339, 0.5517], ["Si", 0.9997, 0.3341, 0.5523], ["C", 0.1667, 0.5, 0.5381], ["C", 0.3333, 0.8333, 0.5381], ["C", 0.1667, 1.0, 0.5381], ["C", 0.3333, 0.3333, 0.5381], ["C", 0.5, 0.6667, 0.5381], ["C", 0.5, 0.1667, 0.5381], ["C", 0.6667, 0.5, 0.5381], ["C", 0.8333, 0.8333, 0.5381], ["C", 0.6667, 1.0, 0.5381], ["C", 0.8333, 0.3333, 0.5381], ["C", 0.0, 0.6667, 0.5381], ["C", 0.0, 0.1667, 0.5381], ["Si", 0.1667, 0.5, 0.4961], ["Si", 0.3333, 0.8333, 0.4961], ["Si", 0.1667, 1.0, 0.4961], ["Si", 0.3333, 0.3333, 0.4961], ["Si", 0.5, 0.6667, 0.4961], ["Si", 0.5, 0.1667, 0.4961], ["Si", 0.6667, 0.5, 0.4961], ["Si", 0.8333, 0.8333, 0.4961], ["Si", 0.6667, 1.0, 0.4961], ["Si", 0.8333, 0.3333, 0.4961], ["Si", 0.0, 0.6667, 0.4961], ["Si", 0.0, 0.1667, 0.4961], ["C", 0.1667, 0.6667, 0.4821], ["C", 0.3333, 0.0, 0.4821], ["C", 0.1667, 0.1667, 0.4821], ["C", 0.3333, 0.5, 0.4821], ["C", 0.5, 0.8333, 0.4821], ["C", 0.5, 0.3333, 0.4821], ["C", 0.6667, 0.6667, 0.4821], ["C", 0.8333, 0.0, 0.4821], ["C", 0.6667, 0.1667, 0.4821], ["C", 0.8333, 0.5, 0.4821], ["C", 0.0, 0.8333, 0.4821], ["C", 0.0, 0.3333, 0.4821], ["Si", 0.1667, 0.6667, 0.4402], ["Si", 0.3333, 0.0, 0.4402], ["Si", 0.1667, 0.1667, 0.4402], ["Si", 0.3333, 0.5, 0.4402], ["Si", 0.5, 0.8333, 0.4402], ["Si", 0.5, 0.3333, 0.4402], ["Si", 0.6667, 0.6667, 0.4402], ["Si", 0.8333, 0.0, 0.4402], ["Si", 0.6667, 0.1667, 0.4402], ["Si", 0.8333, 0.5, 0.4402], ["Si", 0.0, 0.8333, 0.4402], ["Si", 0.0, 0.3333, 0.4402], ["C", 1.0, 0.5, 0.4264], ["C", 0.1667, 0.8333, 0.4264], ["C", 0.0, 0.0, 0.4264], ["C", 0.1667, 0.3333, 0.4264], ["C", 0.3333, 0.6667, 0.4264], ["C", 0.3333, 0.1667, 0.4264], ["C", 0.5, 0.5, 0.4264], ["C", 0.6667, 0.8333, 0.4264], ["C", 0.5, 1.0, 0.4264], ["C", 0.6667, 0.3333, 0.4264], ["C", 0.8333, 0.6667, 0.4264], ["C", 0.8333, 0.1667, 0.4264], ["Si", 1.0, 0.5, 0.3844], ["Si", 0.1667, 0.8333, 0.3844], ["Si", 0.0, 0.0, 0.3844], ["Si", 0.1667, 0.3333, 0.3844], ["Si", 0.3333, 0.6667, 0.3844], ["Si", 0.3333, 0.1667, 0.3844], ["Si", 0.5, 0.5, 0.3844], ["Si", 0.6667, 0.8333, 0.3844], ["Si", 0.5, 1.0, 0.3844], ["Si", 0.6667, 0.3333, 0.3844], ["Si", 0.8333, 0.6667, 0.3844], ["Si", 0.8333, 0.1667, 0.3844], ["C", 0.1667, 0.6667, 0.3704], ["C", 0.3333, 0.0, 0.3704], ["C", 0.1667, 0.1667, 0.3704], ["C", 0.3333, 0.5, 0.3704], ["C", 0.5, 0.8333, 0.3704], ["C", 0.5, 0.3333, 0.3704], ["C", 0.6667, 0.6667, 0.3704], ["C", 0.8333, 0.0, 0.3704], ["C", 0.6667, 0.1667, 0.3704], ["C", 0.8333, 0.5, 0.3704], ["C", 0.0, 0.8333, 0.3704], ["C", 0.0, 0.3333, 0.3704], ["H", 0.1667, 0.6667, 0.3467], ["H", 0.3333, 0.0, 0.3467], ["H", 0.1667, 0.1667, 0.3467], ["H", 0.3333, 0.5, 0.3467], ["H", 0.5, 0.8333, 0.3467], ["H", 0.5, 0.3333, 0.3467], ["H", 0.6667, 0.6667, 0.3467], ["H", 0.8333, 0.0, 0.3467], ["H", 0.6667, 0.1667, 0.3467], ["H", 0.8333, 0.5, 0.3467], ["H", 0.0, 0.8333, 0.3467], ["H", 0.0, 0.3333, 0.3467], ["Si", 0.9995, 0.4968, 0.0008], ["Si", 0.1671, 0.8326, 0.0006], ["Si", 0.9985, 0.0003, 0.0005], ["Si", 0.1666, 0.332, 0.0005], ["Si", 0.3336, 0.6684, 0.0003], ["Si", 0.3318, 0.1647, 0.0006], ["Si", 0.4971, 0.5008, 0.0003], ["Si", 0.6675, 0.8304, 0.9983], ["Si", 0.4984, 0.9944, 0.9994], ["Si", 0.6632, 0.3319, 0.998], ["Si", 0.8357, 0.6655, 0.9983], ["Si", 0.83, 0.1608, 0.9992], ["C", 0.1651, 0.6645, 0.0141], ["C", 0.335, 0.9987, 0.0142], ["C", 0.1673, 0.1669, 0.0148], ["C", 0.3318, 0.501, 0.0143], ["C", 0.5015, 0.8316, 0.0136], ["C", 0.4998, 0.3333, 0.0132], ["C", 0.6682, 0.6656, 0.013], ["C", 0.8304, 0.9972, 0.014], ["C", 0.6641, 0.1657, 0.0123], ["C", 0.8314, 0.4964, 0.0128], ["C", 0.9994, 0.8318, 0.0139], ["C", 0.9973, 0.3295, 0.0136], ["Si", 0.1663, 0.6663, 0.056], ["Si", 0.3338, 0.9999, 0.0558], ["Si", 0.1669, 0.1668, 0.056], ["Si", 0.3332, 0.5004, 0.0559], ["Si", 0.5006, 0.8332, 0.0556], ["Si", 0.5003, 0.3333, 0.0555], ["Si", 0.6675, 0.6671, 0.0552], ["Si", 0.8325, 0.9993, 0.0556], ["Si", 0.6661, 0.1667, 0.0551], ["Si", 0.8326, 0.4992, 0.0554], ["Si", 0.9996, 0.8329, 0.0556], ["Si", 0.9993, 0.3323, 0.0557], ["C", 0.1667, 0.5, 0.0697], ["C", 0.3333, 0.8333, 0.0697], ["C", 0.1667, 1.0, 0.0697], ["C", 0.3333, 0.3333, 0.0697], ["C", 0.5, 0.6667, 0.0697], ["C", 0.5, 0.1667, 0.0697], ["C", 0.6667, 0.5, 0.0697], ["C", 0.8333, 0.8333, 0.0697], ["C", 0.6667, 1.0, 0.0697], ["C", 0.8333, 0.3333, 0.0697], ["C", 0.0, 0.6667, 0.0697], ["C", 0.0, 0.1667, 0.0697], ["Si", 0.1667, 0.5, 0.1117], ["Si", 0.3333, 0.8333, 0.1117], ["Si", 0.1667, 1.0, 0.1117], ["Si", 0.3333, 0.3333, 0.1117], ["Si", 0.5, 0.6667, 0.1117], ["Si", 0.5, 0.1667, 0.1117], ["Si", 0.6667, 0.5, 0.1117], ["Si", 0.8333, 0.8333, 0.1117], ["Si", 0.6667, 1.0, 0.1117], ["Si", 0.8333, 0.3333, 0.1117], ["Si", 0.0, 0.6667, 0.1117], ["Si", 0.0, 0.1667, 0.1117], ["C", 0.1667, 0.6667, 0.1257], ["C", 0.3333, 0.0, 0.1257], ["C", 0.1667, 0.1667, 0.1257], ["C", 0.3333, 0.5, 0.1257], ["C", 0.5, 0.8333, 0.1257], ["C", 0.5, 0.3333, 0.1257], ["C", 0.6667, 0.6667, 0.1257], ["C", 0.8333, 0.0, 0.1257], ["C", 0.6667, 0.1667, 0.1257], ["C", 0.8333, 0.5, 0.1257], ["C", 0.0, 0.8333, 0.1257], ["C", 0.0, 0.3333, 0.1257], ["Si", 0.1667, 0.6667, 0.1675], ["Si", 0.3333, 0.0, 0.1675], ["Si", 0.1667, 0.1667, 0.1675], ["Si", 0.3333, 0.5, 0.1675], ["Si", 0.5, 0.8333, 0.1675], ["Si", 0.5, 0.3333, 0.1675], ["Si", 0.6667, 0.6667, 0.1675], ["Si", 0.8333, 0.0, 0.1675], ["Si", 0.6667, 0.1667, 0.1675], ["Si", 0.8333, 0.5, 0.1675], ["Si", 0.0, 0.8333, 0.1675], ["Si", 0.0, 0.3333, 0.1675], ["C", 1.0, 0.5, 0.1814], ["C", 0.1667, 0.8333, 0.1814], ["C", 0.0, 0.0, 0.1814], ["C", 0.1667, 0.3333, 0.1814], ["C", 0.3333, 0.6667, 0.1814], ["C", 0.3333, 0.1667, 0.1814], ["C", 0.5, 0.5, 0.1814], ["C", 0.6667, 0.8333, 0.1814], ["C", 0.5, 1.0, 0.1814], ["C", 0.6667, 0.3333, 0.1814], ["C", 0.8333, 0.6667, 0.1814], ["C", 0.8333, 0.1667, 0.1814], ["Si", 1.0, 0.5, 0.2233], ["Si", 0.1667, 0.8333, 0.2233], ["Si", 0.0, 0.0, 0.2233], ["Si", 0.1667, 0.3333, 0.2233], ["Si", 0.3333, 0.6667, 0.2233], ["Si", 0.3333, 0.1667, 0.2233], ["Si", 0.5, 0.5, 0.2233], ["Si", 0.6667, 0.8333, 0.2233], ["Si", 0.5, 1.0, 0.2233], ["Si", 0.6667, 0.3333, 0.2233], ["Si", 0.8333, 0.6667, 0.2233], ["Si", 0.8333, 0.1667, 0.2233], ["C", 0.1667, 0.6667, 0.2373], ["C", 0.3333, 0.0, 0.2373], ["C", 0.1667, 0.1667, 0.2373], ["C", 0.3333, 0.5, 0.2373], ["C", 0.5, 0.8333, 0.2373], ["C", 0.5, 0.3333, 0.2373], ["C", 0.6667, 0.6667, 0.2373], ["C", 0.8333, 0.0, 0.2373], ["C", 0.6667, 0.1667, 0.2373], ["C", 0.8333, 0.5, 0.2373], ["C", 0.0, 0.8333, 0.2373], ["C", 0.0, 0.3333, 0.2373], ["H", 0.1667, 0.6667, 0.2611], ["H", 0.3333, 0.0, 0.2611], ["H", 0.1667, 0.1667, 0.2611], ["H", 0.3333, 0.5, 0.2611], ["H", 0.5, 0.8333, 0.2611], ["H", 0.5, 0.3333, 0.2611], ["H", 0.6667, 0.6667, 0.2611], ["H", 0.8333, 0.0, 0.2611], ["H", 0.6667, 0.1667, 0.2611], ["H", 0.8333, 0.5, 0.2611], ["H", 0.0, 0.8333, 0.2611], ["H", 0.0, 0.3333, 0.2611], ["Ga", 0.8256, 0.0015, 0.6666], ["O", 0.7353, 0.6607, 0.8501], ["Ga", 0.1617, 0.6745, 0.6694], ["O", 0.3306, 0.6818, 0.9639], ["N", 0.8742, 0.0718, 0.8018], ["O", 0.305, 0.8409, 0.6941], ["O", 0.9989, 0.9803, 0.7462], ["O", 0.0069, 0.7711, 0.8699], ["O", 0.3315, 0.3544, 0.6953], ["Ga", 0.8897, 0.0522, 0.7258], ["O", 0.6896, 0.023, 0.6933], ["O", 0.7506, 0.5754, 0.7992], ["O", 0.3346, 0.1509, 0.8542], ["Ga", 0.6197, 0.5003, 0.8751], ["O", 0.5341, 0.3382, 0.7581], ["O", 0.9377, 0.2359, 0.7449], ["Ga", 0.5257, 0.391, 0.9401], ["Ga", 0.698, 0.6814, 0.7079], ["Ga", 0.955, 0.8007, 0.7627], ["O", 0.1652, 0.3476, 0.9647], ["O", 0.4593, 0.5146, 0.8613], ["Ga", 0.7787, 0.3142, 0.8822], ["O", 0.8519, 0.4294, 0.7477], ["O", 0.6082, 0.0955, 0.746], ["O", 0.231, 0.4696, 0.9142], ["O", 0.3315, 0.6743, 0.6447], ["Ga", 0.7777, 0.2399, 0.7622], ["O", 0.486, 0.5015, 0.9644], ["O", 0.977, 0.0248, 0.8595], ["Ga", 0.3876, 0.8443, 0.9284], ["O", 0.8399, 0.6518, 0.9621], ["O", 0.369, 0.2912, 0.914], ["O", 0.2574, 0.7194, 0.8013], ["O", 0.9771, 0.558, 0.8401], ["Ga", 0.2186, 0.7342, 0.7294], ["O", 0.3373, 0.2074, 0.6455], ["O", 0.7213, 0.9123, 0.7446], ["Ga", 0.8336, 0.5127, 0.6701], ["O", 0.8155, 0.1496, 0.6435], ["O", 0.122, 0.428, 0.7953], ["Ga", 0.3325, 0.52, 0.7145], ["O", 0.5159, 0.1991, 0.6882], ["Ga", 0.344, 0.1198, 0.8949], ["O", 0.2081, 0.2555, 0.7533], ["Ga", 0.0628, 0.2448, 0.7833], ["Ga", 0.3034, 0.3054, 0.8393], ["O", 0.5007, 0.5174, 0.6442], ["O", 0.0015, 0.4983, 0.9632], ["O", 0.7851, 0.6673, 0.7434], ["N", 0.0196, 0.8449, 0.8047], ["Ga", 0.5134, 0.1703, 0.8402], ["Ga", 0.5618, 0.8887, 0.7216], ["Ga", 0.1566, 0.9897, 0.9493], ["Ga", 0.9947, 0.8377, 0.6692], ["Ga", 0.7282, 0.4883, 0.7631], ["O", 0.6734, 0.8328, 0.9619], ["Ga", 0.9008, 0.6754, 0.831], ["O", 0.188, 0.3443, 0.8621], ["O", 0.4017, 0.8048, 0.7478], ["O", 0.6695, 0.5097, 0.6905], ["Ga", 0.8795, 0.0395, 0.9399], ["O", 0.4393, 0.0353, 0.913], ["N", 0.6606, 0.3339, 0.9566], ["Ga", 0.1709, 0.2072, 0.671], ["O", 0.1569, 0.8359, 0.6445], ["O", 0.998, 0.6803, 0.6896], ["O", 0.2221, 0.62, 0.8612], ["Ga", 0.3422, 0.5706, 0.8817], ["O", 0.7301, 0.2591, 0.7992], ["N", 0.1648, 0.5512, 0.7089], ["O", 0.327, 0.16, 0.9643], ["O", 0.9895, 0.9938, 0.6434], ["Ga", 0.9691, 0.4046, 0.7175], ["Ga", 0.0726, 0.6441, 0.8811], ["Ga", 0.3463, 0.03, 0.6921], ["O", 0.1689, 0.0369, 0.6902], ["O", 0.5839, 0.0488, 0.841], ["Ga", 0.5011, 0.6842, 0.661], ["O", 0.3753, 0.055, 0.797], ["Ga", 0.0082, 0.2059, 0.8733], ["O", 0.154, 0.9989, 0.9086], ["O", 0.8134, 0.1444, 0.9629], ["O", 0.9885, 0.1453, 0.6917], ["Ga", 0.1315, 0.5495, 0.824], ["O", 0.1775, 0.8424, 0.9646], ["N", 0.5192, 0.6915, 0.7021], ["O", 0.1211, 0.7855, 0.7558], ["O", 0.5043, 0.9846, 0.9623], ["O", 0.1654, 0.185, 0.8097], ["N", 0.0048, 0.0087, 0.9635], ["Ga", 0.3883, 0.3784, 0.7702], ["Ga", 0.172, 0.556, 0.9412], ["Ga", 0.4743, 0.1341, 0.7623], ["O", 0.6664, 0.8383, 0.6428], ["Ga", 0.9717, 0.9008, 0.8892], ["O", 0.5163, 0.0287, 0.6452], ["Ga", 0.2046, 0.2958, 0.9286], ["O", 0.1955, 0.7089, 0.9158], ["O", 0.9068, 0.4956, 0.9038], ["Ga", 0.6351, 0.7318, 0.926], ["Ga", 0.6255, 0.1475, 0.9385], ["O", 0.3844, 0.5382, 0.7551], ["O", 0.6791, 0.3522, 0.6438], ["O", 0.0095, 0.5263, 0.6443], ["O", 0.0214, 0.1765, 0.9131], ["Ga", 0.5995, 0.6029, 0.8186], ["Ga", 0.766, 0.1476, 0.8256], ["Ga", 0.8472, 0.5049, 0.9422], ["Ga", 0.7172, 0.9059, 0.7859], ["O", 0.8468, 0.6742, 0.6435], ["Ga", 0.4963, 0.3594, 0.6734], ["O", 0.3274, 0.0565, 0.7346], ["O", 0.4781, 0.7421, 0.9088], ["Ga", 0.1826, 0.0974, 0.7318], ["O", 0.8881, 0.2631, 0.8563], ["O", 0.6375, 0.559, 0.9147], ["O", 0.7488, 0.1758, 0.9093], ["O", 0.8158, 0.8827, 0.9115], ["N", 0.5677, 0.7438, 0.8011], ["O", 0.1544, 0.3265, 0.6441], ["Ga", 0.2157, 0.8692, 0.7942], ["O", 0.8437, 0.8535, 0.6907], ["Ga", 0.67, 0.174, 0.6705], ["Ga", 0.3974, 0.6915, 0.7804], ["Ga", 0.009, 0.0087, 0.8199], ["O", 0.4387, 0.4153, 0.8094], ["O", 0.8297, 0.3475, 0.6886], ["N", 0.6238, 0.3303, 0.867]]}, "structure_after_r2scan": {"lattice_angstrom": [[9.228, 5.328, 0.0], [-9.228, 5.328, 0.0], [0.0, 0.0, 45.093]], "sites_fractional": [["Si", 0.0006, 0.5033, 0.6079], ["Si", 0.1656, 0.8364, 0.608], ["Si", 0.9983, 0.9994, 0.6065], ["Si", 0.1626, 0.3315, 0.6087], ["Si", 0.3308, 0.668, 0.6072], ["Si", 0.3335, 0.1732, 0.609], ["Si", 0.4989, 0.5018, 0.6072], ["Si", 0.6661, 0.8351, 0.6061], ["Si", 0.5015, 0.0061, 0.6097], ["Si", 0.6687, 0.3373, 0.6072], ["Si", 0.8343, 0.668, 0.6073], ["Si", 0.8302, 0.1662, 0.6077], ["C", 0.1668, 0.6698, 0.5939], ["C", 0.3334, 0.0041, 0.5954], ["C", 0.1655, 0.167, 0.594], ["C", 0.3309, 0.5004, 0.5942], ["C", 0.4986, 0.836, 0.5944], ["C", 0.5006, 0.3361, 0.5942], ["C", 0.6665, 0.6678, 0.5937], ["C", 0.8329, 0.0014, 0.5934], ["C", 0.6664, 0.1695, 0.5938], ["C", 0.8343, 0.5022, 0.5935], ["C", 0.9997, 0.8346, 0.5933], ["C", 0.998, 0.3346, 0.5946], ["Si", 0.1667, 0.6672, 0.5519], ["Si", 0.3334, 0.001, 0.5527], ["Si", 0.1666, 0.1665, 0.5521], ["Si", 0.3326, 0.4998, 0.5521], ["Si", 0.4994, 0.834, 0.5521], ["Si", 0.4999, 0.3335, 0.5521], ["Si", 0.6666, 0.6665, 0.5518], ["Si", 0.8333, 0.0003, 0.5516], ["Si", 0.6665, 0.1671, 0.5521], ["Si", 0.8336, 0.5001, 0.5518], ["Si", 0.0001, 0.8335, 0.5517], ["Si", 0.9994, 0.3335, 0.5523], ["C", 0.1667, 0.5, 0.5381], ["C", 0.3333, 0.8333, 0.5381], ["C", 0.1667, 1.0, 0.5381], ["C", 0.3333, 0.3333, 0.5381], ["C", 0.5, 0.6667, 0.5381], ["C", 0.5, 0.1667, 0.5381], ["C", 0.6667, 0.5, 0.5381], ["C", 0.8333, 0.8333, 0.5381], ["C", 0.6667, 1.0, 0.5381], ["C", 0.8333, 0.3333, 0.5381], ["C", 0.0, 0.6667, 0.5381], ["C", 0.0, 0.1667, 0.5381], ["Si", 0.1667, 0.5, 0.4961], ["Si", 0.3333, 0.8333, 0.4961], ["Si", 0.1667, 1.0, 0.4961], ["Si", 0.3333, 0.3333, 0.4961], ["Si", 0.5, 0.6667, 0.4961], ["Si", 0.5, 0.1667, 0.4961], ["Si", 0.6667, 0.5, 0.4961], ["Si", 0.8333, 0.8333, 0.4961], ["Si", 0.6667, 1.0, 0.4961], ["Si", 0.8333, 0.3333, 0.4961], ["Si", 0.0, 0.6667, 0.4961], ["Si", 0.0, 0.1667, 0.4961], ["C", 0.1667, 0.6667, 0.4821], ["C", 0.3333, 0.0, 0.4821], ["C", 0.1667, 0.1667, 0.4821], ["C", 0.3333, 0.5, 0.4821], ["C", 0.5, 0.8333, 0.4821], ["C", 0.5, 0.3333, 0.4821], ["C", 0.6667, 0.6667, 0.4821], ["C", 0.8333, 0.0, 0.4821], ["C", 0.6667, 0.1667, 0.4821], ["C", 0.8333, 0.5, 0.4821], ["C", 0.0, 0.8333, 0.4821], ["C", 0.0, 0.3333, 0.4821], ["Si", 0.1667, 0.6667, 0.4402], ["Si", 0.3333, 0.0, 0.4402], ["Si", 0.1667, 0.1667, 0.4402], ["Si", 0.3333, 0.5, 0.4402], ["Si", 0.5, 0.8333, 0.4402], ["Si", 0.5, 0.3333, 0.4402], ["Si", 0.6667, 0.6667, 0.4402], ["Si", 0.8333, 0.0, 0.4402], ["Si", 0.6667, 0.1667, 0.4402], ["Si", 0.8333, 0.5, 0.4402], ["Si", 0.0, 0.8333, 0.4402], ["Si", 0.0, 0.3333, 0.4402], ["C", 1.0, 0.5, 0.4264], ["C", 0.1667, 0.8333, 0.4264], ["C", 0.0, 0.0, 0.4264], ["C", 0.1667, 0.3333, 0.4264], ["C", 0.3333, 0.6667, 0.4264], ["C", 0.3333, 0.1667, 0.4264], ["C", 0.5, 0.5, 0.4264], ["C", 0.6667, 0.8333, 0.4264], ["C", 0.5, 1.0, 0.4264], ["C", 0.6667, 0.3333, 0.4264], ["C", 0.8333, 0.6667, 0.4264], ["C", 0.8333, 0.1667, 0.4264], ["Si", 1.0, 0.5, 0.3844], ["Si", 0.1667, 0.8333, 0.3844], ["Si", 0.0, 0.0, 0.3844], ["Si", 0.1667, 0.3333, 0.3844], ["Si", 0.3333, 0.6667, 0.3844], ["Si", 0.3333, 0.1667, 0.3844], ["Si", 0.5, 0.5, 0.3844], ["Si", 0.6667, 0.8333, 0.3844], ["Si", 0.5, 1.0, 0.3844], ["Si", 0.6667, 0.3333, 0.3844], ["Si", 0.8333, 0.6667, 0.3844], ["Si", 0.8333, 0.1667, 0.3844], ["C", 0.1667, 0.6667, 0.3704], ["C", 0.3333, 0.0, 0.3704], ["C", 0.1667, 0.1667, 0.3704], ["C", 0.3333, 0.5, 0.3704], ["C", 0.5, 0.8333, 0.3704], ["C", 0.5, 0.3333, 0.3704], ["C", 0.6667, 0.6667, 0.3704], ["C", 0.8333, 0.0, 0.3704], ["C", 0.6667, 0.1667, 0.3704], ["C", 0.8333, 0.5, 0.3704], ["C", 0.0, 0.8333, 0.3704], ["C", 0.0, 0.3333, 0.3704], ["H", 0.1667, 0.6667, 0.3467], ["H", 0.3333, 0.0, 0.3467], ["H", 0.1667, 0.1667, 0.3467], ["H", 0.3333, 0.5, 0.3467], ["H", 0.5, 0.8333, 0.3467], ["H", 0.5, 0.3333, 0.3467], ["H", 0.6667, 0.6667, 0.3467], ["H", 0.8333, 0.0, 0.3467], ["H", 0.6667, 0.1667, 0.3467], ["H", 0.8333, 0.5, 0.3467], ["H", 0.0, 0.8333, 0.3467], ["H", 0.0, 0.3333, 0.3467], ["Si", 0.0017, 0.4967, 0.0011], ["Si", 0.1676, 0.8314, 0.0008], ["Si", 0.9987, 0.9992, 0.0009], ["Si", 0.1677, 0.3318, 0.0002], ["Si", 0.3346, 0.6676, 0.0005], ["Si", 0.3321, 0.1632, 0.0007], ["Si", 0.498, 0.4994, 0.0003], ["Si", 0.6681, 0.8295, 0.9987], ["Si", 0.4989, 0.9935, 0.9998], ["Si", 0.6651, 0.3308, 0.9984], ["Si", 0.8368, 0.6646, 0.9986], ["Si", 0.8308, 0.1599, 0.9996], ["C", 0.1664, 0.6641, 0.0143], ["C", 0.3355, 0.9978, 0.0143], ["C", 0.1678, 0.1665, 0.0147], ["C", 0.333, 0.5002, 0.0141], ["C", 0.5021, 0.8308, 0.0137], ["C", 0.5004, 0.332, 0.0131], ["C", 0.6686, 0.6644, 0.013], ["C", 0.8308, 0.9964, 0.0142], ["C", 0.6651, 0.1646, 0.0125], ["C", 0.833, 0.4958, 0.013], ["C", 0.0, 0.8309, 0.0141], ["C", 0.9984, 0.3287, 0.0135], ["Si", 0.1665, 0.6662, 0.056], ["Si", 0.3338, 0.9996, 0.0559], ["Si", 0.167, 0.1669, 0.056], ["Si", 0.3332, 0.5002, 0.0558], ["Si", 0.5005, 0.8328, 0.0557], ["Si", 0.5003, 0.333, 0.0555], ["Si", 0.6675, 0.6668, 0.0552], ["Si", 0.8326, 0.9991, 0.0557], ["Si", 0.6661, 0.1665, 0.0553], ["Si", 0.8328, 0.499, 0.0555], ["Si", 0.9996, 0.8326, 0.0557], ["Si", 0.9995, 0.332, 0.0556], ["C", 0.1667, 0.5, 0.0697], ["C", 0.3333, 0.8333, 0.0697], ["C", 0.1667, 1.0, 0.0697], ["C", 0.3333, 0.3333, 0.0697], ["C", 0.5, 0.6667, 0.0697], ["C", 0.5, 0.1667, 0.0697], ["C", 0.6667, 0.5, 0.0697], ["C", 0.8333, 0.8333, 0.0697], ["C", 0.6667, 1.0, 0.0697], ["C", 0.8333, 0.3333, 0.0697], ["C", 0.0, 0.6667, 0.0697], ["C", 0.0, 0.1667, 0.0697], ["Si", 0.1667, 0.5, 0.1117], ["Si", 0.3333, 0.8333, 0.1117], ["Si", 0.1667, 1.0, 0.1117], ["Si", 0.3333, 0.3333, 0.1117], ["Si", 0.5, 0.6667, 0.1117], ["Si", 0.5, 0.1667, 0.1117], ["Si", 0.6667, 0.5, 0.1117], ["Si", 0.8333, 0.8333, 0.1117], ["Si", 0.6667, 1.0, 0.1117], ["Si", 0.8333, 0.3333, 0.1117], ["Si", 0.0, 0.6667, 0.1117], ["Si", 0.0, 0.1667, 0.1117], ["C", 0.1667, 0.6667, 0.1257], ["C", 0.3333, 0.0, 0.1257], ["C", 0.1667, 0.1667, 0.1257], ["C", 0.3333, 0.5, 0.1257], ["C", 0.5, 0.8333, 0.1257], ["C", 0.5, 0.3333, 0.1257], ["C", 0.6667, 0.6667, 0.1257], ["C", 0.8333, 0.0, 0.1257], ["C", 0.6667, 0.1667, 0.1257], ["C", 0.8333, 0.5, 0.1257], ["C", 0.0, 0.8333, 0.1257], ["C", 0.0, 0.3333, 0.1257], ["Si", 0.1667, 0.6667, 0.1675], ["Si", 0.3333, 0.0, 0.1675], ["Si", 0.1667, 0.1667, 0.1675], ["Si", 0.3333, 0.5, 0.1675], ["Si", 0.5, 0.8333, 0.1675], ["Si", 0.5, 0.3333, 0.1675], ["Si", 0.6667, 0.6667, 0.1675], ["Si", 0.8333, 0.0, 0.1675], ["Si", 0.6667, 0.1667, 0.1675], ["Si", 0.8333, 0.5, 0.1675], ["Si", 0.0, 0.8333, 0.1675], ["Si", 0.0, 0.3333, 0.1675], ["C", 1.0, 0.5, 0.1814], ["C", 0.1667, 0.8333, 0.1814], ["C", 0.0, 0.0, 0.1814], ["C", 0.1667, 0.3333, 0.1814], ["C", 0.3333, 0.6667, 0.1814], ["C", 0.3333, 0.1667, 0.1814], ["C", 0.5, 0.5, 0.1814], ["C", 0.6667, 0.8333, 0.1814], ["C", 0.5, 1.0, 0.1814], ["C", 0.6667, 0.3333, 0.1814], ["C", 0.8333, 0.6667, 0.1814], ["C", 0.8333, 0.1667, 0.1814], ["Si", 1.0, 0.5, 0.2233], ["Si", 0.1667, 0.8333, 0.2233], ["Si", 0.0, 0.0, 0.2233], ["Si", 0.1667, 0.3333, 0.2233], ["Si", 0.3333, 0.6667, 0.2233], ["Si", 0.3333, 0.1667, 0.2233], ["Si", 0.5, 0.5, 0.2233], ["Si", 0.6667, 0.8333, 0.2233], ["Si", 0.5, 1.0, 0.2233], ["Si", 0.6667, 0.3333, 0.2233], ["Si", 0.8333, 0.6667, 0.2233], ["Si", 0.8333, 0.1667, 0.2233], ["C", 0.1667, 0.6667, 0.2373], ["C", 0.3333, 0.0, 0.2373], ["C", 0.1667, 0.1667, 0.2373], ["C", 0.3333, 0.5, 0.2373], ["C", 0.5, 0.8333, 0.2373], ["C", 0.5, 0.3333, 0.2373], ["C", 0.6667, 0.6667, 0.2373], ["C", 0.8333, 0.0, 0.2373], ["C", 0.6667, 0.1667, 0.2373], ["C", 0.8333, 0.5, 0.2373], ["C", 0.0, 0.8333, 0.2373], ["C", 0.0, 0.3333, 0.2373], ["H", 0.1667, 0.6667, 0.2611], ["H", 0.3333, 0.0, 0.2611], ["H", 0.1667, 0.1667, 0.2611], ["H", 0.3333, 0.5, 0.2611], ["H", 0.5, 0.8333, 0.2611], ["H", 0.5, 0.3333, 0.2611], ["H", 0.6667, 0.6667, 0.2611], ["H", 0.8333, 0.0, 0.2611], ["H", 0.6667, 0.1667, 0.2611], ["H", 0.8333, 0.5, 0.2611], ["H", 0.0, 0.8333, 0.2611], ["H", 0.0, 0.3333, 0.2611], ["Ga", 0.8237, 0.9944, 0.6664], ["O", 0.7423, 0.6549, 0.8499], ["Ga", 0.1591, 0.6661, 0.6686], ["O", 0.332, 0.68, 0.9639], ["N", 0.871, 0.0516, 0.802], ["O", 0.3034, 0.8289, 0.6933], ["O", 0.9954, 0.9666, 0.7457], ["O", 0.0109, 0.7598, 0.8701], ["O", 0.3284, 0.3426, 0.6949], ["Ga", 0.8852, 0.0393, 0.7258], ["O", 0.6858, 0.0123, 0.6939], ["O", 0.7351, 0.5509, 0.8001], ["O", 0.3496, 0.1379, 0.8554], ["Ga", 0.6274, 0.5003, 0.8761], ["O", 0.5281, 0.3197, 0.7591], ["O", 0.936, 0.223, 0.7454], ["Ga", 0.5281, 0.3845, 0.9405], ["Ga", 0.6947, 0.6693, 0.7075], ["Ga", 0.949, 0.7853, 0.7614], ["O", 0.1678, 0.3484, 0.9641], ["O", 0.4777, 0.5319, 0.8618], ["Ga", 0.7997, 0.3155, 0.884], ["O", 0.8489, 0.4192, 0.7475], ["O", 0.6097, 0.0835, 0.7498], ["O", 0.2378, 0.4679, 0.9133], ["O", 0.3294, 0.6679, 0.6447], ["Ga", 0.7796, 0.233, 0.7633], ["O", 0.4889, 0.4977, 0.9642], ["O", 0.9742, 0.006, 0.8595], ["Ga", 0.3905, 0.8421, 0.9293], ["O", 0.8426, 0.651, 0.9624], ["O", 0.3726, 0.2849, 0.9142], ["O", 0.2422, 0.6913, 0.7994], ["O", 0.9771, 0.5429, 0.8406], ["Ga", 0.2167, 0.7226, 0.7283], ["O", 0.3359, 0.2001, 0.6454], ["O", 0.7167, 0.8978, 0.7445], ["Ga", 0.8316, 0.5042, 0.6696], ["O", 0.8113, 0.1425, 0.6439], ["O", 0.1296, 0.3999, 0.7986], ["Ga", 0.3281, 0.5056, 0.7139], ["O", 0.5135, 0.1895, 0.6883], ["Ga", 0.3398, 0.1084, 0.8966], ["O", 0.2058, 0.2371, 0.7538], ["Ga", 0.0592, 0.2204, 0.7832], ["Ga", 0.2938, 0.2663, 0.837], ["O", 0.4989, 0.5103, 0.6442], ["O", 0.0054, 0.4982, 0.9635], ["O", 0.776, 0.6518, 0.7436], ["N", 0.0078, 0.8185, 0.8035], ["Ga", 0.5362, 0.1701, 0.8472], ["Ga", 0.5575, 0.868, 0.7206], ["Ga", 0.1544, 0.9864, 0.95], ["Ga", 0.9921, 0.8298, 0.6687], ["Ga", 0.7212, 0.473, 0.7634], ["O", 0.6752, 0.8322, 0.9622], ["Ga", 0.892, 0.6493, 0.8294], ["O", 0.2041, 0.3153, 0.8641], ["O", 0.3985, 0.791, 0.747], ["O", 0.6664, 0.4989, 0.6902], ["Ga", 0.8798, 0.0358, 0.9398], ["O", 0.4436, 0.029, 0.9122], ["N", 0.6655, 0.3319, 0.957], ["Ga", 0.1675, 0.1974, 0.6704], ["O", 0.1548, 0.8301, 0.6446], ["O", 0.9957, 0.6718, 0.6893], ["O", 0.2235, 0.6045, 0.8608], ["Ga", 0.3581, 0.5802, 0.8826], ["O", 0.769, 0.2715, 0.8012], ["N", 0.162, 0.539, 0.7087], ["O", 0.3262, 0.1562, 0.9644], ["O", 0.9873, 0.9889, 0.6436], ["Ga", 0.966, 0.3929, 0.7173], ["Ga", 0.0808, 0.6386, 0.881], ["Ga", 0.3437, 0.0181, 0.6899], ["O", 0.1652, 0.0252, 0.6894], ["O", 0.5968, 0.0458, 0.8403], ["Ga", 0.4984, 0.6753, 0.6605], ["O", 0.3586, 0.0243, 0.7947], ["Ga", 0.018, 0.1908, 0.8734], ["O", 0.151, 0.9895, 0.9091], ["O", 0.8126, 0.1418, 0.9631], ["O", 0.9854, 0.1354, 0.6919], ["Ga", 0.1269, 0.5271, 0.8243], ["O", 0.1772, 0.8401, 0.9647], ["N", 0.5153, 0.6779, 0.7017], ["O", 0.1134, 0.7685, 0.7541], ["O", 0.5058, 0.9844, 0.9627], ["O", 0.1577, 0.15, 0.8089], ["N", 0.0034, 0.006, 0.9638], ["Ga", 0.3852, 0.3642, 0.7706], ["Ga", 0.1753, 0.5497, 0.9412], ["Ga", 0.4638, 0.1124, 0.7618], ["O", 0.6638, 0.8324, 0.6431], ["Ga", 0.9693, 0.8836, 0.8894], ["O", 0.5113, 0.0222, 0.6455], ["Ga", 0.2094, 0.2947, 0.928], ["O", 0.2025, 0.705, 0.9156], ["O", 0.9205, 0.4915, 0.9054], ["Ga", 0.6389, 0.7268, 0.9272], ["Ga", 0.6364, 0.1462, 0.9397], ["O", 0.3801, 0.5217, 0.7546], ["O", 0.6755, 0.3467, 0.6439], ["O", 0.0058, 0.5198, 0.6443], ["O", 0.0248, 0.172, 0.9136], ["Ga", 0.5866, 0.5908, 0.8215], ["Ga", 0.7821, 0.1444, 0.8261], ["Ga", 0.8511, 0.5039, 0.943], ["Ga", 0.7073, 0.8918, 0.7857], ["O", 0.845, 0.6688, 0.6436], ["Ga", 0.4947, 0.3488, 0.6725], ["O", 0.3248, 0.0409, 0.7326], ["O", 0.485, 0.7422, 0.9096], ["Ga", 0.1798, 0.0815, 0.7311], ["O", 0.9022, 0.256, 0.8576], ["O", 0.6427, 0.5555, 0.9157], ["O", 0.7501, 0.1646, 0.9091], ["O", 0.8182, 0.8746, 0.9119], ["N", 0.5589, 0.7286, 0.8011], ["O", 0.1521, 0.3198, 0.6443], ["Ga", 0.2033, 0.8439, 0.7927], ["O", 0.84, 0.8434, 0.6909], ["Ga", 0.6675, 0.1651, 0.6705], ["Ga", 0.3897, 0.6732, 0.7796], ["Ga", 0.9962, 0.9791, 0.8198], ["O", 0.4291, 0.3989, 0.8104], ["O", 0.8269, 0.3382, 0.6885], ["N", 0.6431, 0.3345, 0.8704]]}, "definitions": "The barrier for holes is the channel's valence edge less the insulator's, and that for electrons is the insulator's conduction edge less the channel's. By our own rule, the glass's valence edge passes over one filled level for every 20 anions, which in oxides usually puts it 0.2 to 0.7 eV under the highest, and with nitrogen can put it further. Its conduction edge passes over up to as many empty levels that are spread over fewer than ten atoms.", "run_times": ["r²SCAN and HSE06 on the channel's crystal (8 atoms): 8 s on 16 vCPUs (Intel Xeon).", "melt, quench and vibrations of the glass with PET-MAD, 6 runs (124 atoms): 2,705 to 3,780 s each on 4 vCPUs (AMD EPYC).", "r²SCAN relaxation of the glass in the DFT code, 6 runs (124 atoms): 162 to 2,187 s each on 16 vCPUs (AMD EPYC, Intel Xeon).", "levels of the glass in the DFT code, once with HSE06 and twice with dielectric-dependent PBE0, 6 runs (124 atoms): 413 to 1,172 s each on 16 vCPUs (AMD EPYC, Intel Xeon).", "melt and quench of the insulator on the channel with PET-MAD, 10 runs (296 atoms): 1,343 to 1,649 s each on 16 vCPUs (AMD EPYC).", "r²SCAN relaxation of the stack in the DFT code, 10 runs (392 atoms): 170 to 544 s each on 16 vCPUs (Intel Xeon)."]}